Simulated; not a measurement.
{"formula": "Ba2In7Si", "space_group": "P-4m2", "property": "optical response and colour of a metal", "method": {"name": "r²SCAN", "program": "dft", "known_error": "In our tests on 21 metals, its reflectance near 633 nm missed the measured one by 4 percentage points in the median, but by 19 to 28 in copper, TiN and AuAl₂, and in an earlier test by 38 in VN."}, "notes": ["The spectrum is that of independent particles, without local fields or spin–orbit coupling. The free electrons' damping isn't calculated, but taken as 0.1 eV. The transitions between bands are smeared by 0.1 eV, and their lifetimes, which would smooth peaks and dips, are left out.", "A reflectance is a flat surface's at normal incidence, and the colour is that of its mirror reflection in daylight. They and ε are means over polarisations. The film is free-standing and has that mean ε, and the sunlight is AM1.5G. The sphere is far smaller than the wavelength, and a value for a range is a mean over photon energy. The dip is the lowest clear local minimum from 390 to 750 nm, and its place is only rough.", "The lowest plasmon is taken as the first energy at which ε₁ rises through zero with an ε₂ under 2, or under 5 if that zero is sharp. The strongest peak of energy loss can lie far higher. Over 8 eV ε₁ often grazes zero, so the plasmon can be many eV wide, and another zero could have counted. Its energy hasn't been tested against measurement."], "structure": {"cell": {"a": 5.019, "c": 11.667}, "sites": [["Ba", "2g", 0, 0.5, 0.2612], ["In", "1a", 0, 0, 0], ["In", "1b", 0.5, 0.5, 0], ["In", "1c", 0.5, 0.5, 0.5], ["In", "2g", 0, 0.5, 0.62], ["In", "2g", 0, 0.5, 0.8638], ["Si", "1d", 0, 0, 0.5]], "relaxed_in": "r²SCAN", "starting_structure": "a guess, made by putting other elements into a known structure and scaling its cell"}, "values": {"unscreened_plasma_energy_of_free_electrons_eV": 4.14, "least_unscreened_plasma_energy_over_polarisations_eV": 1.61, "polarisation_of_plasmon_and_onset": "across c", "lowest_plasmon_eV": 10.65, "interband_onset_eV": null, "reflectance_percent": {"450 nm": 63, "550 nm": 58, "633 nm": 59, "650 nm": 59}, "permittivity_at_633_nm": {"ε1": -2.6, "ε2": 24}, "dip_in_reflectance": {"wavelength_nm": 550, "reflectance_percent": 58}, "interband_ε2": {"0.5 eV": 43, "0.75 eV": 35, "1 eV": 28, "1.25 eV": 29, "1.5 eV": 27, "2 eV": 23, "3 eV": 14, "5 eV": 4.3}, "plasmonic_quality_−ε1/ε2_at_633_nm": 0.11, "colour_CIELAB": {"L*": 81, "a*": 1, "b*": -3, "C*": 4}, "sunlight_absorbed_by_an_opaque_piece_percent": 37, "daylight_through_a_10_nm_film_percent": 19, "width_of_hyperbolic_range_eV": 0.0, "absorption_of_a_small_sphere_in_water_um2_per_um3": {"400 to 700 nm": 13, "700 to 1350 nm": 4.5}, "mean_interband_ε2_from_800_to_2500_nm": 31}, "ground_state": {"method": "r²SCAN", "program": "dft", "energy_above_hull_meV_per_atom": 64, "magnetic_order": "none"}, "notes_on_the_results": {"notes": ["The free electrons' plasma energy is 4.14 eV (4.9 across c and 1.6 along c). The plasmon is given for light polarised across c, where the crystal conducts best. With the transitions between bands, the lowest plasmon lies at 10.65 eV, where that polarisation's ε₁ rises through zero and ε₂, with the free electrons' part, is 0.27.", "For light polarised across c, the ε₂ of the transitions between bands is already over 1 at 0.3 eV, the lowest energy that is looked at, so no onset is given. A clear window, in which it stays under 1 just above the plasmon, is looked for only where the plasmon lies under 5 eV.", "At 633 nm, by axis, ε is −5.3 + 22i across c and 2.7 + 27i along c. Depending on the polarisation, it reflects 60% across c and 57% along c, a contrast of 3 points.", "The absorption of a small sphere of it in water has no strong, clear peak between 0.5 and 5 eV, but rises to 115 μm² per μm³ by 5 eV. The sphere's plasmon needs ε₁ near −3.5 and a small ε₂.", "From 0.3 eV, the lowest energy that is looked at, to 2.32 eV, ε₁ is negative for one polarisation and positive for another. But to count as hyperbolic it has to be larger in size than ε₂ in both, and no such range is 0.05 eV wide. Within that stretch it comes nearest at 0.80 eV, where ε is −29 + 46i across c and 13 + 19i along c."]}, "run_times": {"this_property": ["r²SCAN single point with independent-particle optics (10 atoms, 196 k-points, 98-point k-mesh for the optics, 149 bands, k·p interpolation between the k-points): 1.8 min on 4 vCPUs (AMD EPYC)."]}}